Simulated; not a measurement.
{"formula": "Ba3WO6", "space_group": "P-1", "property": "band gap", "method": {"name": "HSE06, without phonons or spin–orbit coupling, but for the values that name the coupling", "program": "dft"}, "notes": ["The change that spin–orbit coupling makes to the gap is from HSE06 made self-consistent with it.", "Coordinates of k are in the reciprocal axes of the conventional cell."], "structure": {"cell": {"a": 6.063, "b": 6.541, "c": 8.785, "alpha": 86.46, "beta": 90.06, "gamma": 89.73}, "sites": [["Ba", "2i", 0.2462, 0.2945, 0.2423], ["Ba", "2i", 0.2461, 0.7775, 0.4989], ["Ba", "2i", 0.2488, 0.8219, 0.0348], ["W", "2i", 0.2542, 0.2224, 0.7358], ["O", "2i", 0.0043, 0.0321, 0.729], ["O", "2i", 0.0692, 0.4481, 0.686], ["O", "2i", 0.1975, 0.2331, 0.9531], ["O", "2i", 0.3076, 0.1777, 0.5255], ["O", "2i", 0.4428, 0.9771, 0.7911], ["O", "2i", 0.4831, 0.6198, 0.257]], "relaxed_in": "r²SCAN", "starting_structure": "a calculated one from the Alexandria database"}, "values": {"band_gap_eV": 4.28, "gap_type": "indirect", "valence_top_at": "zone-boundary point k = (0, 0.5, 0.5)", "conduction_bottom_at": "Γ", "least_direct_gap_eV": 4.35, "least_direct_gap_at": "Γ", "band_gap_with_spin_orbit_eV": 4.26, "least_direct_gap_with_spin_orbit_eV": 4.32}, "ground_state": {"method": "r²SCAN", "program": "dft", "energy_above_hull_meV_per_atom": 37, "band_gap_eV": 3.3, "band_gap_with_spin_orbit_eV": 3.28, "magnetic_order": "none"}, "notes_on_the_results": {"notes": ["The remaining notes are on the crystal's structure and ground state.", "The crystal lies 37 meV per atom above another structure of this formula, one built by analogy with a form of Sr₃WO₆, in space group P1."], "on_the_method": {"known_error": "In our tests on 35 oxides of early transition metals to which it gave over 4 eV, HSE06's gap was always wider than the measured one, mostly an edge of absorption, by 1.0 eV on average."}}, "run_times": {"this_property": ["HSE06 single point with band energies, 2 runs (20 atoms): 15 s (12 k-points, bands at 1 k-point) and 38 s (18 k-points, bands at 9 k-points) on 16 vCPUs (AMD EPYC).", "HSE06+SOC single point with band energies (20 atoms, 12 k-points, bands at 1 k-point): 69 s on 32 vCPUs (AMD EPYC).", "Together these used 51 vCPU-minutes."]}}